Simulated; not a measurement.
{"formula": "CaHf4S8", "space_group": "R-3m", "property": "surface energy and work function", "of": {"face": "(0 0 0 1)", "termination": "half a plane of Ca, with 4 S at 1.84 Å beneath it as cut"}, "method": {"name": "r²SCAN on a slab", "program": "dft", "known_error": "In our r²SCAN tests, work functions were 0.2 eV too low on average and up to 0.7 (37 faces of 16 crystals), and five elements' mean surface energies within 21% of measurement; compounds' are untested."}, "notes": ["The surface stress is rough: in our test on one face of a metal, it went from 0.8 to 1.9 N/m with the mesh and the thickness.", "The cut leaves half of one plane on each side, and a face that ends in a whole plane can have very different values.", "The cut breaks 6.6 Ca–S (2.79 Å) bonds per nm², for the two new faces together.", "The slab is bare and stoichiometric. A learned potential (PET-OMat) chose its cut and starting positions, from which r²SCAN relaxed it. A reconstruction may have been missed, and no other thickness was tried.", "The values leave out spin–orbit coupling."], "caution": "Some of these results are doubtful; see the notes after them.", "values": {"surface_energy_J_per_m2": 0.37, "work_function_eV": 2.66, "tensile_surface_stress_averaged_over_directions_N_per_m": -0.2, "outer_atoms_move_out_from_slab_middle_A": {"Ca": -0.35}}, "structure": {"cell": {"a": 7.223, "c": 19.947}, "sites": [["Ca", "3a", 0, 0, 0], ["Hf", "3b", 0, 0, 0.5], ["Hf", "9d", 0.5, 0, 0.5], ["S", "6c", 0, 0, 0.2396], ["S", "18h", 0.1651, 0.8349, 0.5749]], "relaxed_in": "r²SCAN", "starting_structure": "a calculated one from the Alexandria database", "slab": {"atoms": 52, "thickness_A": 13.3, "surface_cell": {"a": 7.22, "b": 12.51, "gamma": 90.0}}}, "ground_state": {"method": "r²SCAN", "program": "dft", "energy_above_hull_meV_per_atom": 0, "magnetic_order": "none"}, "notes_on_the_results": {"notes": ["The atoms of so soft a crystal can stay where the learned potential left them, with forces under the limit, so the outer atoms' moves are unsure.", "Another cut of this face gives 0.43 J/m², as the mean of its two sides."]}, "run_times": {"this_property": ["The learned potential PET-OMat, first guess at the structure, which DFT may not use (13 atoms): 7 s on 4 vCPUs (Intel Xeon).", "The learned potential PET-OMat, screening and relaxations of candidate slabs, 3 runs (at most 112 atoms): from 55 s (1 face) to 5.1 min (13 faces) on 16 vCPUs (Intel Xeon), summing to 7.0 min.", "r²SCAN relaxation in a fixed cell, 4 runs (cell with vacuum): from 27 s (26 atoms, 25 k-points, 6 steps) to 96 s (52 atoms, 15 k-points, 5 steps) on 16 vCPUs, summing to 3.2 min.", "r²SCAN single point, 8 runs: from 24 s (13 atoms, 640 k-points) to 2.1 min (52 atoms, 40 k-points, cell with vacuum) on 16 vCPUs, summing to 9.2 min.", "Together these used 5.2 vCPU-hours.", "These runs were for 4 cuts of its faces together."]}}